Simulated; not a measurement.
{"property": "hyperfine couplings of a paramagnetic defect, as ESR and ENDOR would see them", "host": "wurtzite AlN", "formula": "AlN", "defect": "Sb on a site of N", "symbol": "Sb_N", "charge": 1, "spin_S": "1/2", "method": "Every coupling is calculated by DFT, and not measured, in the plane-wave PAW program VASP 6.6.1 (a patched build), with the tensors as in Szász, Hornos, Marsman and Gali (Phys. Rev. B 88, 075202). Each is under its method's name: the screened hybrid HSE06; DD-PBE0, an unscreened hybrid with a share of 1/ε∞ = 0.236 of exact exchange (with ε∞ from r²SCAN in our DFT code); the meta-GGA r²SCAN; or the GGA PBEsol. With less exact exchange a trapped carrier tends to spread further. The cell has 160 sites, on r²SCAN's lattice from our DFT code, with the Γ point alone, a cutoff of 400 eV and the PAW files Al_GW, N and Sb_d_GW. The starting structure and the spin came from an earlier search over sites, shapes and spins, in r²SCAN and HSE06 in our DFT code. HSE06 relaxed it at that spin, aiming at forces under 0.05 eV/Å. Each method was then made self-consistent at that one structure and spin, from HSE06's orbitals. To show the one k-point's error, which is probably smaller in the hybrids, PBEsol was also run on a 2×2×2 Monkhorst–Pack mesh. The contact term includes VASP's perturbative term for the core's polarisation at N, which VASP finds with a GGA's potential in every method. It leaves out the frozen core's polarisation at Al and Sb. The calculation is scalar-relativistic, with no spin–orbit coupling, and so has no g shift and no orbital term. It has no vibrations either. Nuclear spins, moments and abundances are from EasySpin's table, after Stone (IAEA INDC(NDS)-0658 and 0650).", "lab_check": "For nuclei other than transition-metal guests' own, the method passed its check against 73 measured couplings of 45 centres: HSE06's median error in a coupling's size was 7%, with 65 within 30%. DD-PBE0's was 7%, r²SCAN's 10% and PBEsol's 19%. HSE06's median error in 16 measured quadrupole couplings' sizes was 8%, and 58 of 71 centres had the point group of their source's model. Signs weren't checked, and many of the measured values were read from abstracts or from others' tables. Another 8 measured centres have no finished calculation.", "known_error": "In tests in HSE06 on a few centres, the largest coupling of the atom with the most spin changed by up to 7% in a cell twice as large (5 centres, in SiC, AlN, Si₃N₄ and HfO₂), by up to 3% with a higher cutoff and finer grids (9 centres), and by under 1% when relaxed further (10). In the first two of those tests, weaker couplings changed by up to 11% and 6%. All of those were at the Γ point. For five more centres in smaller cells of InGaZnO₄, In₂O₃ and ZnO, three of them at a mean-value point, the higher cutoff and finer grids changed none by over 4%. In narrower gaps the spin reaches further, and the errors are larger: for Se⁺ in Si, in PBEsol, 512 sites on a mesh changed the nearest Si's coupling by about 20%, and a weaker one by over a factor of two. Each PAW file was tested on a few small radicals or free ions, against all-electron X2C in PySCF in the same functional, with the coupling's operator by our own code. Each isotope below has VASP's error in a for the worst test with s-like spin, and for the worst with pure p or d spin, whose a comes from polarisation alone, where there was such a test. Those errors are percentages of the all-electron HSE06 value, and a positive one lies on the side away from zero. With p or d spin, much of r²SCAN's and PBEsol's difference from HSE06 in a is this error in the core's treatment, so b and the atoms' spins compare the functionals more fairly. The field gradients weren't tested in that way. Quadrupole couplings of B, Zn, Ga, Ge and In may be somewhat off. Searching 47 defects again, with three times the random moves, found a state that was over 0.1 eV lower at 5 of their 154 stable charges (3%), all in oxides.", "definitions": "Couplings are for H = S·A·I, with the state's whole spin S, and include the sign of the isotope's magnetic moment. The isotropic part a is the contact term. The axial part b is half of the dipolar principal value of largest size, so an axial tensor has a + 2b along its axis and a − b across it. At g = 2, 28.0 MHz splits a line by 1 mT. Vzz is the electric field gradient's principal value of largest size, and η is |Vxx − Vyy|/|Vzz|. In the methods other than HSE06, b and Vzz are from the principal values whose axes lie nearest to HSE06's. An atom's spin is the net spin, in electrons, of all the space that is nearer to it than to any other atom, so a vacancy's is shared among its neighbours. The parts by angular momentum are those within its PAW sphere, which misses much of a diffuse orbital and can take in some of a neighbour's. Places are in Å from the defect's middle. They and the axes are in the Cartesian frame of the primitive cell below. A small v is a vacancy.", "notes": ["The quadrupole coupling of Al may be somewhat too small, through its PAW file."], "structure_in_HSE06": {"in_words": "One Sb lies on a 4-fold site of N, with 4 Al at 2.39 to 2.55 Å and 3 N at 3.07 to 3.08 Å. Of the host's other atoms, these have drawn together: N–Al from 3.08 to 2.12 Å.", "atoms_as_element_x_y_z_spin": ["Sb 0.00 0.00 0.00 0.44", "Al -1.91 1.12 0.89 0.02", "Al 1.92 1.12 0.88 0.02", "Al 0.00 -2.23 0.88 0.02", "Al 0.01 0.00 -2.55 0.09"]}, "spin_on_all_atoms_by_element": {"HSE06": {"Al": 0.19, "N": 0.37, "Sb": 0.45}, "DD-PBE0": {"Al": 0.19, "N": 0.37, "Sb": 0.44}, "r²SCAN": {"Al": 0.18, "N": 0.39, "Sb": 0.43}, "PBEsol": {"Al": 0.2, "N": 0.41, "Sb": 0.4}, "PBEsol on the mesh": {"Al": 0.2, "N": 0.41, "Sb": 0.4}}, "isotopes": {"¹²¹Sb": {"I": "5/2", "γ/2π_MHz/T": 10.255, "Q_barn": -0.543, "natural_abundance_percent": 57.21, "tests_on_radicals": {"with s-like spin": {"all_electron_a_in_HSE06_MHz": 2781, "VASP's_error_percent": {"HSE06": 3, "r²SCAN": -2, "PBEsol": 7}}, "with pure p spin": {"all_electron_a_in_HSE06_MHz": -213, "VASP's_error_percent": {"HSE06": 0, "r²SCAN": 128, "PBEsol": -37}}, "VASP's_error_in_b_in_HSE06_percent": 0}}, "²⁷Al": {"I": "5/2", "γ/2π_MHz/T": 11.103, "Q_barn": 0.1466, "natural_abundance_percent": 100.0, "tests_on_radicals": {"with s-like spin": {"all_electron_a_in_HSE06_MHz": 640, "VASP's_error_percent": {"HSE06": -1, "r²SCAN": -5, "PBEsol": 0}}, "with pure p spin": {"all_electron_a_in_HSE06_MHz": -118, "VASP's_error_percent": {"HSE06": 4, "r²SCAN": 11, "PBEsol": -4}}, "VASP's_error_in_b_in_HSE06_percent": 0}}, "¹⁴N": {"I": "1", "γ/2π_MHz/T": 3.078, "Q_barn": 0.02044, "natural_abundance_percent": 99.632, "tests_on_radicals": {"with s-like spin": {"all_electron_a_in_HSE06_MHz": 127, "VASP's_error_percent": {"HSE06": 2, "r²SCAN": 13, "PBEsol": 5}}, "with pure p spin": {"all_electron_a_in_HSE06_MHz": 26.2, "VASP's_error_percent": {"HSE06": 6, "r²SCAN": 67, "PBEsol": 22}}, "VASP's_error_in_b_in_HSE06_percent": 3}}}, "about_the_shells": "No symmetry was imposed on the runs. The approximate point group has those of the crystal's operations that keep the nearby atoms within 0.07 Å (0.2 Å in a flexible network, if its bonds match), and the main spins and their couplings within 15%, in HSE06 or on a mesh if one was run. Spins and tensors are averaged over it, since the supercell and its k-point often have less symmetry than the defect. Where they split like nuclei by more than that, the group found is too low. A shell is the nuclei of one element that lie about as far from the defect's middle and whose principal values match within about 5% of the largest, by symmetry or by chance. Its values are their mean, and its place, neighbours and axis are those of one of them. Only the defect's own atoms, those with the most spin and the most strongly coupled are given, and none that lies nearly as close to the defect's image in the next cell. The values are for one frozen structure, whose spin can be gathered on fewer atoms than ESR finds. A real centre that hops or tunnels between like distortions shows their average, and one on another of the host's sites may differ.", "approximate_point_group": "C3v", "shells": [{"nucleus": "¹²¹Sb", "count": 1, "role": "the defect's own and the one with the most spin in HSE06", "place_Å": "0.00 0.00 0.00", "neighbours": "4 Al at 2.39 to 2.55 Å", "spin_on_each_atom": {"HSE06": 0.445, "DD-PBE0": 0.442, "r²SCAN": 0.432, "PBEsol": 0.396, "PBEsol on the mesh": 0.396}, "spin_in_its_sphere_in_HSE06": {"s": 0.01, "p": 0.328, "f": 0.001}, "isotropic_a_MHz": {"HSE06": 140, "DD-PBE0": 127, "r²SCAN": 14.8, "PBEsol": 209, "PBEsol on the mesh": 196}, "axial_b_MHz": {"HSE06": 447, "DD-PBE0": 446, "r²SCAN": 435, "PBEsol": 404, "PBEsol on the mesh": 404}, "principal_values_in_HSE06_MHz": [1034, -307, -307], "axis_of_b_in_HSE06": "0.00 0.00 1.00", "quadrupole_coupling_eQVzz/h_MHz": {"HSE06": -848, "DD-PBE0": -846, "r²SCAN": -821, "PBEsol": -777, "PBEsol on the mesh": -771}, "η_in_HSE06": 0.0}, {"nucleus": "²⁷Al", "count": 1, "place_Å": "0.01 0.00 -2.55", "from_the_nearest_atom_with_the_most_spin_Å": 2.55, "neighbours": "4 N at 1.87 to 2.12 Å, 1 Sb at 2.55 Å and 3 Al at 2.61 Å", "spin_on_each_atom": {"HSE06": 0.089, "DD-PBE0": 0.089, "r²SCAN": 0.083, "PBEsol": 0.08, "PBEsol on the mesh": 0.08}, "spin_in_its_sphere_in_HSE06": {"s": -0.003, "p": 0.015, "d": 0.017}, "isotropic_a_MHz": {"HSE06": -27.8, "DD-PBE0": -27.1, "r²SCAN": -25.6, "PBEsol": -9.4, "PBEsol on the mesh": -9.57}, "axial_b_MHz": {"HSE06": 8.72, "DD-PBE0": 8.71, "r²SCAN": 8.23, "PBEsol": 7.51, "PBEsol on the mesh": 7.49}, "principal_values_in_HSE06_MHz": [-36.6, -36.6, -10.4], "axis_of_b_in_HSE06": "0.00 0.00 1.00", "quadrupole_coupling_eQVzz/h_MHz": {"HSE06": 13.4, "DD-PBE0": 13.3, "r²SCAN": 12.5, "PBEsol": 12.3, "PBEsol on the mesh": 12.3}, "η_in_HSE06": 0.0}, {"nucleus": "¹⁴N", "count": 3, "place_Å": "-1.61 0.94 -2.44", "from_the_nearest_atom_with_the_most_spin_Å": 3.07, "neighbours": "4 Al at 1.87 to 1.90 Å", "spin_on_each_atom": {"HSE06": 0.076, "DD-PBE0": 0.076, "r²SCAN": 0.08, "PBEsol": 0.079, "PBEsol on the mesh": 0.078}, "spin_in_its_sphere_in_HSE06": {"s": 0.005, "p": 0.051}, "isotropic_a_MHz": {"HSE06": 13.1, "DD-PBE0": 13.0, "r²SCAN": 15.0, "PBEsol": 10.5, "PBEsol on the mesh": 10.3}, "core's_part_of_a_in_HSE06_MHz": -3.71, "axial_b_MHz": {"HSE06": 3.92, "DD-PBE0": 3.92, "r²SCAN": 4.15, "PBEsol": 3.87, "PBEsol on the mesh": 3.84}, "principal_values_in_HSE06_MHz": [20.9, 9.17, 9.12], "axis_of_b_in_HSE06": "0.57 -0.33 0.75", "quadrupole_coupling_eQVzz/h_MHz": {"HSE06": 0.41, "DD-PBE0": 0.41, "r²SCAN": 0.4, "PBEsol": 0.37, "PBEsol on the mesh": 0.37}, "η_in_HSE06": 0.23}, {"nucleus": "²⁷Al", "count": 3, "place_Å": "-1.65 0.96 -4.33", "from_the_nearest_atom_with_the_most_spin_Å": 4.73, "neighbours": "4 N at 1.85 to 1.95 Å and 1 Al at 2.61 Å", "spin_on_each_atom": {"HSE06": 0.007, "DD-PBE0": 0.007, "r²SCAN": 0.007, "PBEsol": 0.008, "PBEsol on the mesh": 0.008}, "spin_in_its_sphere_in_HSE06": {"s": 0.001, "p": 0.003, "d": 0.001}, "isotropic_a_MHz": {"HSE06": 7.95, "DD-PBE0": 8.15, "r²SCAN": 9.4, "PBEsol": 9.74, "PBEsol on the mesh": 10.2}, "axial_b_MHz": {"HSE06": 1.57, "DD-PBE0": 1.59, "r²SCAN": 1.7, "PBEsol": 1.77, "PBEsol on the mesh": 1.74}, "principal_values_in_HSE06_MHz": [11.1, 6.52, 6.23], "axis_of_b_in_HSE06": "-0.13 0.07 0.99", "quadrupole_coupling_eQVzz/h_MHz": {"HSE06": -7.28, "DD-PBE0": -7.28, "r²SCAN": -7.03, "PBEsol": -7.03, "PBEsol on the mesh": -6.98}, "η_in_HSE06": 0.97}, {"nucleus": "¹⁴N", "count": 3, "place_Å": "1.60 0.93 2.72", "from_the_nearest_atom_with_the_most_spin_Å": 3.29, "neighbours": "4 Al at 1.87 to 1.92 Å", "spin_on_each_atom": {"HSE06": 0.039, "DD-PBE0": 0.039, "r²SCAN": 0.042, "PBEsol": 0.042, "PBEsol on the mesh": 0.042}, "spin_in_its_sphere_in_HSE06": {"s": 0.003, "p": 0.026}, "isotropic_a_MHz": {"HSE06": 6.26, "DD-PBE0": 6.22, "r²SCAN": 7.34, "PBEsol": 5.16, "PBEsol on the mesh": 5.33}, "core's_part_of_a_in_HSE06_MHz": -1.86, "axial_b_MHz": {"HSE06": 1.98, "DD-PBE0": 1.98, "r²SCAN": 2.16, "PBEsol": 2.06, "PBEsol on the mesh": 2.05}, "principal_values_in_HSE06_MHz": [10.2, 4.31, 4.25], "axis_of_b_in_HSE06": "0.51 0.30 0.81", "quadrupole_coupling_eQVzz/h_MHz": {"HSE06": 0.44, "DD-PBE0": 0.44, "r²SCAN": 0.43, "PBEsol": 0.41, "PBEsol on the mesh": 0.41}, "η_in_HSE06": 0.38}, {"nucleus": "²⁷Al", "count": 3, "place_Å": "1.92 1.12 0.88", "from_the_nearest_atom_with_the_most_spin_Å": 2.39, "neighbours": "3 N at 1.86 to 1.87 Å and 1 Sb at 2.39 Å", "spin_on_each_atom": {"HSE06": 0.018, "DD-PBE0": 0.018, "r²SCAN": 0.016, "PBEsol": 0.019, "PBEsol on the mesh": 0.019}, "spin_in_its_sphere_in_HSE06": {"p": 0.002, "d": 0.003}, "isotropic_a_MHz": {"HSE06": -7.3, "DD-PBE0": -7.0, "r²SCAN": -8.36, "PBEsol": -4.61, "PBEsol on the mesh": -5.17}, "axial_b_MHz": {"HSE06": 1.89, "DD-PBE0": 1.92, "r²SCAN": 1.67, "PBEsol": 1.89, "PBEsol on the mesh": 1.87}, "principal_values_in_HSE06_MHz": [-9.32, -9.06, -3.52], "axis_of_b_in_HSE06": "0.85 0.49 0.18", "quadrupole_coupling_eQVzz/h_MHz": {"HSE06": 7.0, "DD-PBE0": 6.97, "r²SCAN": 6.33, "PBEsol": 6.52, "PBEsol on the mesh": 6.52}, "η_in_HSE06": 0.48}, {"nucleus": "²⁷Al", "count": 6, "place_Å": "-3.11 0.01 -1.74", "from_the_nearest_atom_with_the_most_spin_Å": 3.56, "neighbours": "4 N at 1.88 to 1.90 Å", "spin_on_each_atom": {"HSE06": 0.0, "DD-PBE0": 0.0, "r²SCAN": 0.0, "PBEsol": 0.0, "PBEsol on the mesh": 0.0}, "isotropic_a_MHz": {"HSE06": -2.33, "DD-PBE0": -2.33, "r²SCAN": -2.57, "PBEsol": -2.09, "PBEsol on the mesh": -2.08}, "axial_b_MHz": {"HSE06": 0.27, "DD-PBE0": 0.27, "r²SCAN": 0.26, "PBEsol": 0.26, "PBEsol on the mesh": 0.27}, "principal_values_in_HSE06_MHz": [-2.68, -2.52, -1.79], "axis_of_b_in_HSE06": "0.95 0.00 0.32", "quadrupole_coupling_eQVzz/h_MHz": {"HSE06": 2.16, "DD-PBE0": 2.16, "r²SCAN": 2.09, "PBEsol": 2.1, "PBEsol on the mesh": 2.08}, "η_in_HSE06": 0.82}, {"nucleus": "²⁷Al", "count": 6, "place_Å": "-1.56 2.73 3.30", "from_the_nearest_atom_with_the_most_spin_Å": 4.56, "neighbours": "4 N at 1.88 to 1.89 Å", "spin_on_each_atom": {"HSE06": 0.002, "DD-PBE0": 0.002, "r²SCAN": 0.002, "PBEsol": 0.002, "PBEsol on the mesh": 0.002}, "isotropic_a_MHz": {"HSE06": 0.49, "DD-PBE0": 0.52, "r²SCAN": 0.69, "PBEsol": 0.92, "PBEsol on the mesh": 0.74}, "axial_b_MHz": {"HSE06": 0.35, "DD-PBE0": 0.35, "r²SCAN": 0.39, "PBEsol": 0.4, "PBEsol on the mesh": 0.42}, "principal_values_in_HSE06_MHz": [1.2, 0.29, 0.0], "axis_of_b_in_HSE06": "0.21 0.96 0.17", "quadrupole_coupling_eQVzz/h_MHz": {"HSE06": 0.93, "DD-PBE0": 0.93, "r²SCAN": 0.88, "PBEsol": 0.9, "PBEsol on the mesh": 0.9}, "η_in_HSE06": 0.74}], "agreement_between_methods": {"about": "Each is against HSE06. The overlap is 1 − Σ|s − s′|/Σ(|s| + |s′|) over all atoms, and is 1 where their spins are the same. The counts and the mean are over the shells above that have a principal value of 5 MHz or more in HSE06, and the mean is of the changes' sizes, in the principal value whose axis lies nearest to that of HSE06's largest. DD-PBE0 has nearly HSE06's share of exact exchange in this host, so their agreement is little test.", "DD-PBE0": {"overlap_of_the_atoms'_spins": 1.0, "shells_with_the_same_sign_of_a": "6 of 6", "same_strongest_shell": true, "mean_change_in_the_largest_principal_value_percent": 2}, "r²SCAN": {"overlap_of_the_atoms'_spins": 0.97, "shells_with_the_same_sign_of_a": "6 of 6", "same_strongest_shell": true, "mean_change_in_the_largest_principal_value_percent": 12}, "PBEsol": {"overlap_of_the_atoms'_spins": 0.94, "shells_with_the_same_sign_of_a": "6 of 6", "same_strongest_shell": true, "mean_change_in_the_largest_principal_value_percent": 21}}, "host_crystal": {"space_group": "P6_3mc", "primitive_cell_Å": ["3.1071 0.0000 0.0000", "-1.5536 2.6908 0.0000", "0.0000 0.0000 4.9789"], "supercell_matrix": [[-4, 0, 0], [1, -2, 2], [2, 5, 0]], "nearest_image_Å": 12.4}, "run_times": ["a rough start in PBEsol or PBEsol+U, an HSE06 relaxation, and the couplings in HSE06 and then in the three other methods, and in PBEsol on a mesh, in VASP (160 atoms): 2,755 s on 16 vCPUs (AMD EPYC)."]}